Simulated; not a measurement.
{"property": "binding of a point defect to a dislocation", "host": "SiC", "host_structure": "4H", "dislocation": "basal 30° Shockley partial", "burgers_vector": "1/3⟨1-100⟩, 1.78 Å long", "line": "⟨11-20⟩", "glide_plane": "(0001)", "core": "C core", "form": "glide set, with its core atoms paired along the line", "defect": "interstitial Si", "series": ["Interstitials at the basal 30° Shockley partial (C core) in 4H-SiC, by defect", "Interstitial Si at the dislocations of 4H-SiC, by dislocation"], "definition": "The defect's energy in the perfect crystal less that at its best place found at the core, each over the same cell without it, so that a positive value means attraction. The defect is defined by the atoms added and removed, and may take any shape. The main value has the Fermi level at the middle of each method's own gap, and on each side the charge that HSE06 makes stable there, among those found. The cores' own bands keep their filling.", "cell": "A periodic cell of 896 atoms, 12.3 Å long along the line, has two straight dislocations of opposite sign, joined by a ribbon of single Shockley stacking fault. Each lies 17 Å from the nearest other, and the cell was strained to cancel its mean stress, except along the line. The two cores are chemically unlike. One dislocation takes the defect.", "method": "Plane-wave PAW DFT in our DFT code, at 0 K, with no vibrations or spin–orbit coupling. Every run has a cutoff of 330 eV (the middle of its fade, and below the program's default for many elements) and Gaussian smearing of 0.01 eV. r²SCAN relaxed the structures, at its own lattice. The values in HSE06 and a dielectric-dependent r²SCAN hybrid (15.1% exact exchange, which is 1/ε∞ in r²SCAN) are single points on those. Each supercell's energy follows our DFT code's search for lower electronic states, magnetic ones included. The reference is a perfect supercell of 896 atoms with the same length along the line. Forces are under 0.02 eV/Å, at the k-point (¼, ¼, ¼). Charged cells have Kumagai and Oba's correction, with r²SCAN's static permittivity (a mean of 10.0), and the two cells are aligned by the potential at the atoms farthest from the cores. A charge counts only where our own test finds its carriers bound to the defect, and not spread through the cell or along a core. A carrier that only a hybrid's own relaxation would trap is missed.", "search": "At the core the learned potential PET-MAD made 96 relaxations, from unlike hollows and other places and from random leaps. At each charge of the main search another learned potential relaxed 76 starts. In 280 more in all, the interstitial had changed places with a near atom. DFT relaxed 18 structures: the lowest of those, and at other charges its own lowest and some with a bond opened. The perfect crystal was searched likewise, with 28 in DFT.", "known_errors": "This kind of calculation missed its small check against measurements. In Si, r²SCAN binds neutral O 44% and neutral B 90% more strongly than measured, and neutral Au 53% more weakly, though measurements average over sites. A weaker check of sites, mostly against images of nitride alloys, passed with 9 of 10: in eight cases in GaN, AlN and diamond (four from one experiment) r²SCAN puts the solute on the observed side of the core, as its size alone would, and in GaN it picks the dislocation that gathers more Al, but not the one that gathers more Mg. Binding energies in other hosts, and the charge levels, are unchecked. In 15 repeats, a cell with 1.8 times the atoms changed r²SCAN's binding by 0.025 eV (3%) on average, and by up to 0.08 eV (20%) for a charged dopant in GaAs. In 5, a longer line changed it by 0.016 eV (1%) on average. In 29 random cases, two searches from different seeds, one twice as wide and neither with exchanges of atoms, gave main values within 0.05 eV in 25. For a vacancy and an interstitial in SiC they differed by 0.6 and 0.7 eV (19 and 66%). In 6 cases the energy at some charge differed by over 0.1 eV, so the other charges and the levels are less sure. On 67 bindings in 14 semiconductors, r²SCAN in VASP differed by 0.024 eV (2%) on average, and at most by 0.18 eV (43%), for Cu in InP. That leaves out five in which VASP ended in another spin state, and those in which it gave no value. In 58 tests of r²SCAN, PBEsol and RPBE on small cells, these settings gave forces within 0.5% of those at 600 eV with the default cores.", "doubts": ["Some of these results are doubtful; see the notes after them."], "charge": {"at_the_core": 0, "in_the_perfect_crystal": 2}, "binding_energy_eV": {"r²SCAN": 6.22, "HSE06": 5.74, "dielectric-dependent r²SCAN hybrid": 6.33}, "agreement": "All find attraction. They span 0.59 eV, or 10% of their mean size.", "by_charge": {"+3": {"r²SCAN at the core": "not calculated", "r²SCAN in the perfect crystal": "a central Si with 3 C at 1.83–1.84 Å, 1.0 μB"}, "+2": {"r²SCAN at the core": "a central Si with 4 C at 1.75–1.91 Å, 0.0 μB", "r²SCAN in the perfect crystal": "a central Si with 3 C + 3 Si at 1.86–2.31 Å, 0.0 μB", "binding_eV": {"r²SCAN": 5.54, "HSE06": 5.47}}, "+1": {"r²SCAN at the core": "a central Si with 4 C at 1.71–2.02 Å, 1.0 μB", "r²SCAN in the perfect crystal": "a central C with 1 C + 3 Si at 1.44–1.92 Å, 1.0 μB", "binding_eV": {"r²SCAN": 6.88}}, "0": {"r²SCAN at the core": "a central Si with 4 C at 1.71–2.03 Å, 0.0 μB", "r²SCAN in the perfect crystal": "a central C with 1 C + 3 Si at 1.48–1.85 Å, 0.0 μB", "binding_eV": {"r²SCAN": 7.22, "HSE06": 6.93}}, "−1": {"r²SCAN at the core": "2 Si + 1 C at 1.15–1.66 Å from the defect's middle, 1.0 μB, but not stable while the clean core is neutral, so the core itself may hold these carriers", "r²SCAN in the perfect crystal": "2 Si + 1 C at 0.85–2.08 Å from the defect's middle, 1.0 μB, and metastable, as freeing carriers to a band gains 0.45 eV"}, "−2": {"r²SCAN at the core": "1 C + 2 Si at 1.18–1.63 Å from the defect's middle, 0.0 μB, but not stable while the clean core is neutral, so the core itself may hold these carriers", "r²SCAN in the perfect crystal": "2 Si + 1 C at 0.97–2.09 Å from the defect's middle, 0.0 μB, and metastable, as freeing carriers to a band gains 0.31 eV"}}, "charge_levels": {"about": "Transitions between the charges that count, in eV above the perfect crystal's valence edge, so with no shallow, hydrogen-like ones. HSE06 has only the charges that r²SCAN makes stable in or near its gap, at the core or in the crystal. The core's are given only within the window in which the clean core stays neutral, as judged by the clean array's bands and by opening a bond to trap two carriers. Here it's narrowed by a deeper trap, which separate runs found by relaxing a guest's charged form without the guest.", "r²SCAN": {"crystal's_gap": 2.61, "in_the_perfect_crystal": {"+3/+2": 0.53, "+2/0": 1.8}, "window": [0.44, 1.7], "at_the_core": {"+2/+1": 0.77, "+1/0": 1.16}, "binding_eV_with_the_Fermi_level_at_the_window's_ends": [5.45, 7.01]}, "HSE06": {"crystal's_gap": 3.14, "in_the_perfect_crystal": {"+3/+2": 0.87, "+2/0": 2.17}, "window": [0.46, 2.39], "at_the_core": {"+2/+1": 1.37, "+1/0": 1.5}, "binding_eV_with_the_Fermi_level_at_the_window's_ends": [5.06, 6.93]}}, "by_place": {"about": "r²SCAN's binding at each unlike place that it relaxed, with the charge 0 there and in the perfect crystal.", "columns": ["x from the core's middle (Å)", "y", "the clean site's volume (% over the crystal's)", "nearest atoms", "binding (eV)"], "rows": [[0.8, -0.8, 2.3, "a central Si with 4 C at 1.71–2.03 Å", 7.22], [2.5, 0.2, 0.8, "2 Si + 1 C at 1.01–1.76 Å from the defect's middle", 7.15], [1.1, -0.5, 1.6, "1 Si + 2 C at 0.41–1.71 Å from the defect's middle", 5.73], [-0.5, -0.7, -0.9, "a central Si with 3 C at 1.78–1.90 Å", 5.36], [0.6, -0.8, -0.3, "a central Si with 4 C at 1.75–1.94 Å", 4.53]]}, "structures_in_r²SCAN": {"about": "Of the main states. Atoms are given in Å from the middle of the defect, with z along the line, and at the core y normal to (0001). The crystal's nearest neighbours are 1.89 Å apart. An interstitial's clean site is the six nearest atoms of the clean cell.", "clean_core": {"period_ang": 6.16, "in_6.16_ang_of_line": {"rings_of_3_4_5_or_7_atoms": {"5": 3}, "atoms_without_their_four_usual_neighbours": {"C bonded to 1 C and 3 Si": 2}}, "shortest_and_longest_bonds_ang": {"Si–C": [1.81, 1.98], "C–C": [1.74, 1.74]}, "least_and_greatest_bond_angle_deg": [89, 128]}, "at_the_core": {"ang_from_the_core's_middle": 1.1, "side": "the extra half-plane's (compressed)", "clean_site's_Voronoi_volume_percent_over_the_crystal's": 2.3, "electron's_potential_energy_at_the_clean_site_over_the_far_atoms'_eV": -0.15, "nearest_atoms": "a central Si with 4 C at 1.71–2.03 Å", "host_atoms_that_moved_over_0.3_bonds": 4, "moment_added_to_the_cell_muB": 0.0, "atoms": ["Si 0.00 -0.06 0.11", "C -0.89 0.18 -1.33", "C 1.75 0.28 0.23", "C -0.71 0.26 1.72", "C 0.09 -2.08 0.25", "Si 0.93 1.11 1.78", "Si -0.87 -1.68 -1.40", "Si 1.95 -1.58 0.18", "Si -0.79 -1.57 1.95", "Si 0.22 1.01 -2.50", "Si -2.49 1.02 -0.99", "C 0.61 2.90 1.18", "Si -2.37 1.01 2.11"]}, "in_the_perfect_crystal": {"nearest_atoms": "a central Si with 3 C + 3 Si at 1.86–2.31 Å", "host_atoms_that_moved_over_0.3_bonds": 1, "moment_added_to_the_cell_muB": 0.0, "charge_correction_eV": 0.28, "atoms": ["Si 0.00 0.00 0.00", "C 1.76 0.60 0.00", "C -0.88 0.60 1.52", "C -0.88 0.60 -1.52", "Si -0.89 -1.46 -1.55", "Si -0.89 -1.46 1.55", "Si 1.79 -1.46 0.00", "Si 0.98 1.33 1.69", "Si 0.98 1.33 -1.69", "Si -1.95 1.33 0.00", "C 0.92 -2.02 -1.59", "C 0.92 -2.02 1.59", "C -1.84 -2.02 0.00"]}}, "notes_on_the_results": {"doubts": ["Atoms over two bonds from the defect moved by up to 0.7 Å, so the core has shifted or been rebuilt, and the value holds for one defect in each 12 Å of line."]}, "run_times": ["r²SCAN relaxation of the host alone in the dipole's cell, with a search for lower electronic states, in our DFT code (896 atoms): 552 s on 32 vCPUs (AMD EPYC).", "a search of a defect's sites and shapes, with the learned potential PET-MAD, 2 runs (896 atoms): 539 to 737 s each on 16 vCPUs (AMD EPYC, Intel Xeon).", "r²SCAN relaxation of the defect in the dipole's cell, with a search for lower electronic states, in our DFT code, 10 runs (897 atoms): 557 to 3,077 s each on 32 vCPUs (AMD EPYC, Intel Xeon).", "relaxations with a learned potential, and not DFT, 20 runs (897 atoms): 14 to 51 s each on one shared H100.", "r²SCAN relaxation of the defect in the dipole's cell, with a search for lower electronic states, in our DFT code, 8 runs (897 atoms): 33 to 187 s each on one H100.", "HSE06 single point of the defect in the dipole's cell, with a search for lower electronic states, in our DFT code, 5 runs (897 atoms): 61 to 65 s each on one H100.", "HSE06 single point of the host alone in the dipole's cell, with a search for lower electronic states, in our DFT code (896 atoms): 57 s on one H200.", "r²SCAN relaxation of carriers that the clean core traps, in the dipole's cell, with a search for lower electronic states, in our DFT code, 2 runs (896 atoms): 652 to 792 s each on 32 vCPUs (AMD EPYC).", "HSE06 single point of carriers that the clean core traps, in the dipole's cell, with a search for lower electronic states, in our DFT code (896 atoms): 57 s on one H200.", "dielectric-dependent r²SCAN hybrid single point of the defect in the dipole's cell, with a search for lower electronic states, in our DFT code (897 atoms): 86 s on one H100.", "dielectric-dependent r²SCAN hybrid single point of the host alone in the dipole's cell, with a search for lower electronic states, in our DFT code (896 atoms): 78 s on one H200.", "r²SCAN relaxation of the host alone in the perfect supercell, with a search for lower electronic states, in our DFT code (896 atoms): 455 s on 32 vCPUs (AMD EPYC).", "r²SCAN relaxation of the defect in the perfect supercell, with a search for lower electronic states, in our DFT code, 28 runs (897 atoms): 527 to 1,966 s each on 32 vCPUs (AMD EPYC, Intel Xeon).", "HSE06 single point of the defect in the perfect supercell, with a search for lower electronic states, in our DFT code, 3 runs (897 atoms): 60 to 68 s each on one H100.", "HSE06 single point of the host alone in the perfect supercell, with a search for lower electronic states, in our DFT code (896 atoms): 61 s on one H200.", "HSE06 single point of the defect in the perfect supercell, with a search for lower electronic states, in our DFT code (897 atoms): 58 s on one H200.", "dielectric-dependent r²SCAN hybrid single point of the defect in the perfect supercell, with a search for lower electronic states, in our DFT code (897 atoms): 89 s on one H100.", "dielectric-dependent r²SCAN hybrid single point of the host alone in the perfect supercell, with a search for lower electronic states, in our DFT code (896 atoms): 88 s on one H100."]}